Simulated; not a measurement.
{"formula": "Bi2Ga4O9", "space_group": "Pbam", "property": "relaxed structure and ground state", "method": {"name": "optB88-vdW", "program": "VASP 6.6.1", "in_general": "The crystal is relaxed with density functional theory in VASP, a plane-wave PAW code, using optB88-vdW, a nonlocal van der Waals functional, with spin. DFT starts from a learned potential's guess (PET-MAD or PET-OMat) where that lies near the starting structure, and from the starting structure too where the guess goes far. A few collinear magnetic orders are tried wherever a moment survives, and the relaxation keeps the starting symmetry unless such an order lowers it. All this is at 0 K, for perfectly ordered crystals, without zero-point energy, spin–orbit coupling or a Hubbard U. VASP gives the energies, forces and stresses, and our own optimiser moves the atoms and the cell, with the stress corrected for the finite cutoff.", "caveats": ["Spin–orbit coupling, which is left out, may narrow this gap. In our tests on 266 insulators with bismuth, pooled over methods from PBE and r²SCAN to hybrids and G₀W₀, it took 0.45 eV off the gap in the median, and up to 1.7."]}, "values": {"volume_Å3_per_atom": 13.38, "density_g_per_cm3": 6.96, "formation_energy_eV_per_atom": -1.815, "band_gap_eV": 2.85, "least_direct_gap_eV": 2.87, "magnetic_order": "none"}, "structure": {"cell": {"a": 7.979, "b": 8.418, "c": 5.975}, "sites": [["Bi", "4g", 0.1716, 0.3282, 0], ["Ga", "4e", 0, 0, 0.2577], ["Ga", "4h", 0.1485, 0.6643, 0.5], ["O", "2d", 0, 0.5, 0.5], ["O", "4g", 0.1501, 0.0667, 0], ["O", "4h", 0.1316, 0.0931, 0.5], ["O", "8i", 0.1283, 0.7916, 0.2416]], "relaxed_in": "optB88-vdW", "starting_structure": "a measured one from the Crystallography Open Database", "before_relaxation": {"space_group": "Pbam", "cell": {"a": 7.93, "b": 8.305, "c": 5.898}, "sites": [["Bi", "4g", 0.1744, 0.3284, 0], ["Ga", "4e", 0, 0, 0.2588], ["Ga", "4h", 0.1482, 0.6622, 0.5], ["O", "2d", 0, 0.5, 0.5], ["O", "4g", 0.1471, 0.0722, 0], ["O", "4h", 0.1341, 0.0935, 0.5], ["O", "8i", 0.1305, 0.7922, 0.2432]]}}, "measured": ["Measured at 300 K: a = 7.930 Å, b = 8.305 Å and c = 5.898 Å (Liu et al., Inorganic Chemistry, 2015; COD 4342602). The relaxed volume is 3.3% larger. In the measured cell, the relaxed fractional coordinates put every atom within 0.06 Å of its measured place."], "notes_on_the_results": {"notes": ["Relaxed Bi₂Ga₄O₉: space group Pbam, 30 atoms in the primitive cell, 13.38 Å³ per atom, 6.96 g/cm³", "Neighbours: Bi has 6 O (4 at 2.17 to 2.46 and 2 at 2.97 Å). Ga1 has 6 O (2 at 1.95 and 4 at 2.03 Å) [GaO₆ octahedron, angles 81 to 98°]. Ga2 has 4 O (1 at 1.82, 1 at 1.85 and 2 at 1.89 Å) [GaO₄ tetrahedron, angles 105 to 112°]. O1 has 2 Ga at 1.82 Å (180° apart). O2 has 2 Ga at 2.03 Å and 2 Bi at 2.21 and 2.46 Å. O3 has 3 Ga (1 at 1.85 and 2 at 1.95 Å). O4 has 2 Ga at 1.89 and 2.03 Å and 2 Bi at 2.17 and 2.97 Å. The shortest Ga–Ga distance is 2.90 Å, Bi–Ga 3.37 Å and Bi–Bi 3.98 Å.", "Formation energy: −1.815 eV per atom, from rhombohedral Bi (space group R-3m), α-Ga (space group Cmce) and O₂ molecules.", "Magnetism: no moments survive from a start with parallel spins.", "Band gap (optB88-vdW): 2.85 eV, indirect, from a point near k = (0.39, 0.17, 0.01) to the zone-boundary point k = (0, 0, 0.5). The least direct gap is 2.87 eV, at the zone-boundary point k = (0, 0, 0.5). Spin–orbit coupling, which is left out, may narrow this gap. In our tests on 266 insulators with bismuth, pooled over methods from PBE and r²SCAN to hybrids and G₀W₀, it took 0.45 eV off the gap in the median, and up to 1.7. Here k is in the reciprocal axes of the conventional cell."]}, "run_times": {"this_calculation": ["VASP, optB88-vdW single point, 2 runs (30 atoms): 2.2 min (48 k-points) and 2.6 min (3×3×3 k-mesh, spin-polarised, light settings) on 32 vCPUs (AMD EPYC).", "The learned potential PET-OMat, finite-difference Hessian to precondition DFT's relaxation (30 atoms): 12 s on 4 vCPUs (AMD EPYC).", "VASP, optB88-vdW relaxation (30 atoms, 3×3×3 k-mesh, 4 steps): 5.6 min on 32 vCPUs (Intel Xeon).", "VASP, optB88-vdW single point with band energies (30 atoms, 24 k-points, bands at 110 k-points): 7.7 min on 32 vCPUs (AMD EPYC).", "Together these used 9.7 vCPU-hours."]}}